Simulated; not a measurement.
{"formula": "La2Co2Sn2C", "space_group": "C2/m", "property": "Bader charges", "method": {"name": "r²SCAN, with Bader's analysis of the density", "program": "our DFT code", "known_error": "In our tests on over 100 crystals, our DFT code's and VASP's mean charges of an element differed by 0.01 e in the median, and by about 0.3 e at most, in perchlorates, where our DFT code's match a calculation with all the electrons."}, "notes": ["A Bader charge is not an oxidation state: in a salt it's usually smaller, and in an alloy it also counts how the atoms share the space.", "Our own script averages the atoms' charges, and gives any maximum of the density on a bond between two like atoms of a non-metal or metalloid to those atoms.", "Electrons between the atoms, as in an electride, count as an atom's unless the density has a maximum there.", "The values leave out spin–orbit coupling.", "The remaining notes are on the crystal's structure and ground state.", "r²SCAN puts the magnetic metals Cr, Fe and Co too low in energy beside many of their compounds, so one that has been made can seem unstable, most of all where that element is among its competing phases."], "values": {"mean_charges_e": {"La": 1.53, "Co": -0.4, "Sn": -0.54, "C": -1.18}, "mean_basin_volumes_Å3": {"La": 22.6, "Co": 16.2, "Sn": 27.1, "C": 13.0}}, "structure": {"cell": {"a": 11.199, "b": 4.351, "c": 7.44, "beta": 126.91}, "sites": [["La", "4i", 0.4426, 0, 0.1744], ["Co", "4i", 0.1782, 0, 0.2442], ["Sn", "4i", 0.1761, 0, 0.5978], ["C", "2a", 0, 0, 0]], "relaxed_in": "r²SCAN", "starting_structure": "a calculated one from the Open Quantum Materials Database"}, "ground_state": {"method": "r²SCAN", "program": "our DFT code", "energy_above_hull_meV_per_atom": 49, "magnetic_order": "none"}, "run_times": {"this_property": ["Our DFT code, r²SCAN single point with Bader charges (7 atoms, 672 k-points): 17 s on 16 vCPUs (AMD EPYC)."]}}